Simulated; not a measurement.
{"formula": "ScCu2Al2", "space_group": "I4/mmm", "property": "Bader charges", "method": {"name": "r²SCAN, with Bader's analysis of the density", "program": "our DFT code", "known_error": "In our tests on over 100 crystals, our DFT code's and VASP's mean charges of an element differed by 0.01 e in the median, and by about 0.3 e at most, in perchlorates, where our DFT code's match a calculation with all the electrons."}, "notes": ["Sites are numbered by element in the order of the structure's list, and are given only where an element's atoms differ by 0.05 e or more.", "A Bader charge is not an oxidation state: in a salt it's usually smaller, and in an alloy it also counts how the atoms share the space.", "Our own script averages the atoms' charges, and gives any maximum of the density on a bond between two like atoms of a non-metal or metalloid to those atoms.", "Electrons between the atoms, as in an electride, count as an atom's unless the density has a maximum there."], "values": {"mean_charges_e": {"Sc": 1.59, "Cu": -2.0, "Al": 1.2}, "charges_of_unlike_sites_e": {"Cu1": -1.46, "Cu2": -2.53}, "mean_basin_volumes_Å3": {"Sc": 12.3, "Cu": 23.0, "Al": 10.6}}, "structure": {"cell": {"a": 3.964, "c": 20.26}, "sites": [["Sc", "4e", 0, 0, 0.1261], ["Cu", "4d", 0, 0.5, 0.25], ["Cu", "4e", 0, 0, 0.4314], ["Al", "4c", 0, 0.5, 0], ["Al", "4e", 0, 0, 0.317]], "relaxed_in": "r²SCAN", "starting_structure": "a calculated one from the Alexandria database"}, "ground_state": {"method": "r²SCAN", "program": "our DFT code", "energy_above_hull_meV_per_atom": 96, "magnetic_order": "none"}, "run_times": {"this_property": ["Our DFT code, r²SCAN single point with Bader charges (10 atoms, 675 k-points): 45 s on 4 vCPUs (Intel Xeon)."]}}